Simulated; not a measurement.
{"formula": "SnGeS2", "space_group": "Pmn2_1", "property": "Mössbauer parameters", "of": {"nucleus": "119Sn"}, "method": {"name": "r²SCAN+rVV10", "program": "dft", "known_error": "In our tests its isomer shifts missed 27 measured ones by 0.12 mm/s on average, and its splittings were typically a quarter off, and too large for tin(II)."}, "notes": ["The parameters are for atoms at rest. Velocities are for the γ ray of 23.87 keV. The splitting has the sign of eQVzz, for the excited level's tabulated quadrupole moment Q of −132 mb (Stone, IAEA, INDC(NDS)-0833, 2021).", "The isomer shift is against CaSnO₃ or SnO₂, from the density at the nucleus by a straight line that is fitted to the measured shifts of 27 sites. How well it ranks similar crystals hasn't been tested.", "Spin–orbit coupling is left out, which can move the gradients at and beside Sn. In our tests it moved some heavy elements' by next to nothing, and Bi's in Bi₂Se₃ by over half."], "caution": "The crystal's structure or ground state is in some doubt; see the notes after the results.", "structure": {"cell": {"a": 3.787, "b": 10.806, "c": 4.441}, "sites": [["Sn", "2a", 0, 0.1382, 0], ["Ge", "2a", 0, 0.6217, 0.242], ["S", "2a", 0, 0.4054, 0.3924], ["S", "2a", 0, 0.8975, 0.8962]], "relaxed_in": "r²SCAN+rVV10", "starting_structure": "a calculated one from the Open Quantum Materials Database"}, "values": {"sites": {"Sn": {"isomer_shift_mm_per_s": 3.26, "quadrupole_splitting_mm_per_s": 1.19, "Vzz_1e21_V_per_m2": -14.0, "asymmetry": 0.36, "Vzz_axis": "at 56° to its shortest bond (to S)"}}}, "ground_state": {"method": "r²SCAN+rVV10", "program": "dft", "energy_above_hull_meV_per_atom": 24, "magnetic_order": "none"}, "notes_on_the_results": {"notes": ["By Löwdin's projections, Sn's valence shell holds 1.75 s and 1.79 p electrons, of which the p orbital along the axis of Vzz holds 0.71 electrons, and the two across it 0.54 each on average. These counts move charge from anions to cations, so they compare only between sites with like neighbours, and to about 0.03 electron. In our tests an imbalance of under 0.2 electron followed the gradient poorly. In a few test crystals an s electron was worth about +3.6 mm/s of shift, and a p electron −0.4.", "The remaining notes are on the crystal's structure and ground state.", "At its size, the gap in r²SCAN+rVV10 is typically 20 to 40% too narrow, by our tests, and can be under half the real one."]}, "run_times": {"this_property": ["r²SCAN+rVV10 single point with electric field gradients (8 atoms, 210 k-points): 21 s on 4 vCPUs (AMD EPYC).", "r²SCAN+rVV10 single point (8 atoms, 210 k-points): 25 s on 4 vCPUs (AMD EPYC).", "Together these used 3.1 vCPU-minutes."]}}